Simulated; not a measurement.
{"material": "amorphous Zn₅₇Sn₁₉Ga₁₂In₁₂ oxide", "family": "amorphous oxide semiconductors", "design": {"base": "Zn", "second": "In", "second_percent": 12, "third": "Ga", "third_percent": 12, "fourth": "Sn", "fourth_percent": 19}, "nominal_atomic_percent": {"Ga": 5.19, "In": 5.19, "O": 56.71, "Sn": 8.23, "Zn": 24.68}, "method": "One cell of this glass, which learned potentials quenched from the melt and DFT then relaxed. One cell's values scatter about the glass's. Springs kept the hot anions from pairing. So fast a quench leaves more disorder than a real glass has, and the composition may really crystallise or unmix. VASP then calculated the cells in r²SCAN+rVV10 at one k-point, without spin. A cell counts as relaxed if no force is over 0.15 eV/Å. A learned potential proposes how the ions follow a strain or a field, and directions in which it slides are pinned. That can leave one cell's modulus a fifth too high. The moduli are Voigt's averages, an upper bound. Neighbours are counted within 1.32 times the cation's usual distance to its three nearest anions, and their means are over the cations. The mean bond length averages each kind of bond's median. The formation energy is from the elements' crystals and molecules, whose runs had their own cutoff and k-meshes, with no correction. The electrons' responses are plain r²SCAN's. ε∞ is from our DFT code, by perturbation theory on a 3×3×3 mesh, with the cells as VASP had relaxed them. The ions' part of κ is VASP's, with Born charges from a finite field at one k-point. The spectrum is VASP's, of independent electrons on a 3×3×3 mesh, with the empty bands raised by HSE06's shift. Tauc's line is fitted where α is 30,000 to 200,000 per cm, and no gap is given where it ends well below the cells' lowest transitions. The index is at 633 nm, from our DFT code's ε∞, with that spectrum's dispersion.", "check_against_measurements": {"summary": "Against measurements on dense films and bulk glasses of oxides and oxynitrides, this method's mean error, and its root-mean-square error in a change, were: density 1% low and 5% (45 cases); Young's modulus 18% low and 21% (29 cases); index 1% high and 3% (34 cases); dielectric constant κ 3% low and 37% (76 cases); Tauc gap 13% low and 23% (31 cases, and 1 with no value). Over amorphous materials of all sorts, they were 1% high and 2% for 50 bond lengths, and 1% high and 13% for 53 coordination numbers. No formation energy or thermal conductivity was compared. Those cases had ε∞ from VASP's finite field at one k-point, so the index and κ with our DFT code's ε∞ haven't been compared with measurements.", "properties": {"density": {"bar": "met", "least_change_taken_as_resolved": "12%"}, "Young's modulus": {"bar": "missed, with an error in a change of 21% (23% among films), against a bar of 11% and 64% for predicting no change", "least_change_taken_as_resolved": "26%"}, "refractive index": {"bar": "missed, with an error in a change of 4.1% among films, against a bar of 3.5% and 19% for predicting no change", "least_change_taken_as_resolved": "7%"}, "dielectric constant κ": {"bar": "missed, with an error in a change of 37% (45% among films), against a bar of 15% and 90% for predicting no change", "least_change_taken_as_resolved": "57%"}, "mean bond length": {"bar": "missed, with an error in a change of 2.7% among films, against a bar of 2% and 22% for predicting no change", "least_change_taken_as_resolved": "4%"}, "mean coordination number": {"bar": "missed, with an error in a change of 13% (15% among films), against a bar of 10% and 69% for predicting no change", "least_change_taken_as_resolved": "17%"}}}, "atoms_in_the_cell": {"Ga": 5, "In": 5, "O": 55, "Sn": 8, "Zn": 24}, "density_g_per_cm3": 5.958, "mean_coordination": 4.595, "mean_bond_length_angstrom": 2.006, "formation_energy_ev_per_atom": -1.684, "static_dielectric_constant": 16.507, "refractive_index": 2.121, "electronic_dielectric_constant": 4.239, "hse06_gap_between_levels_at_gamma_ev": 2.339, "failures": ["It gave no elastic constants. They came out unstable, which this method's noise can cause."], "structure_from_the_learned_potential": {"cubic_cell_side_angstrom": 10.706, "positions_angstrom": {"Ga": [[0.976, 7.463, 3.735], [10.308, 1.467, 5.28], [0.969, 3.797, 6.782], [7.338, 9.665, 4.694], [2.662, 3.224, 9.987]], "In": [[2.127, 6.747, 6.396], [10.167, 6.645, 0.956], [4.761, 4.282, 4.128], [6.77, 7.32, 2.555], [1.861, 4.711, 1.849]], "O": [[10.526, 4.893, 2.12], [6.475, 7.843, 10.027], [3.187, 6.371, 8.209], [10.093, 1.973, 9.742], [0.531, 7.821, 7.252], [10.415, 4.794, 7.624], [2.102, 1.629, 10.662], [8.757, 9.132, 5.691], [10.104, 7.838, 2.59], [1.237, 4.441, 10.237], [5.942, 5.531, 8.742], [3.837, 6.417, 0.089], [6.677, 10.317, 7.595], [7.743, 9.324, 2.864], [9.622, 9.959, 8.554], [5.563, 5.201, 5.857], [4.175, 0.469, 8.325], [6.247, 8.08, 4.62], [2.035, 6.827, 2.301], [9.628, 7.078, 9.723], [1.49, 10.222, 8.934], [0.167, 6.251, 4.967], [3.883, 2.501, 5.537], [1.262, 7.585, 10.588], [5.562, 5.647, 2.761], [4.145, 3.368, 8.788], [8.015, 7.016, 7.433], [1.747, 1.176, 3.422], [3.462, 3.691, 0.956], [10.194, 0.09, 1.219], [5.005, 8.005, 7.234], [6.051, 3.749, 0.425], [0.822, 0.313, 6.18], [6.583, 3.0, 7.223], [9.42, 1.691, 6.903], [7.43, 10.279, 0.184], [6.86, 0.722, 4.962], [2.785, 4.379, 3.629], [2.423, 9.943, 1.181], [0.414, 3.148, 5.104], [8.281, 2.435, 1.636], [4.064, 10.235, 5.112], [4.849, 8.493, 2.145], [3.934, 8.876, 10.024], [1.567, 2.429, 7.93], [8.299, 3.854, 4.368], [7.314, 1.791, 9.455], [2.491, 4.714, 6.376], [2.656, 7.774, 4.734], [4.857, 0.644, 0.335], [5.562, 2.488, 3.205], [7.964, 6.195, 1.166], [0.616, 9.317, 4.131], [9.344, 0.813, 3.889], [8.256, 4.481, 9.708]], "Sn": [[9.744, 9.798, 2.879], [8.682, 1.11, 0.19], [4.781, 7.299, 9.1], [0.159, 0.849, 8.196], [3.102, 0.008, 10.034], [2.995, 8.059, 1.023], [6.374, 3.529, 9.157], [7.775, 6.459, 9.474]], "Zn": [[6.347, 6.984, 6.278], [4.82, 9.902, 6.951], [7.731, 2.107, 3.514], [7.89, 4.235, 1.164], [6.152, 0.214, 9.4], [4.343, 8.49, 4.162], [10.638, 9.248, 6.069], [5.869, 9.802, 1.137], [8.177, 9.093, 7.616], [4.862, 5.141, 1.054], [4.233, 4.749, 7.304], [2.271, 2.717, 4.369], [2.167, 10.466, 4.672], [7.525, 1.267, 7.006], [3.515, 1.994, 7.352], [1.326, 0.822, 1.609], [4.99, 1.192, 4.61], [10.056, 4.654, 4.057], [10.12, 3.889, 9.323], [1.939, 6.096, 9.598], [4.98, 2.295, 1.346], [7.239, 4.067, 5.85], [0.263, 8.616, 9.165], [9.836, 6.476, 6.807]]}}, "structure_relaxed_by_dft": {"cubic_cell_side_angstrom": 10.639, "positions_angstrom": {"Ga": [[0.934, 7.406, 3.735], [10.276, 1.469, 5.202], [1.0, 3.831, 6.737], [7.3, 9.618, 4.704], [2.625, 3.195, 9.872]], "In": [[2.195, 6.776, 6.414], [10.095, 6.622, 0.961], [4.751, 4.249, 4.104], [6.761, 7.267, 2.566], [1.829, 4.65, 1.794]], "O": [[10.418, 4.839, 2.081], [6.404, 7.849, 9.899], [3.119, 6.249, 8.219], [10.067, 1.987, 9.679], [0.559, 7.821, 7.231], [10.442, 4.853, 7.639], [2.069, 1.607, 10.597], [8.745, 9.061, 5.665], [9.912, 7.746, 2.635], [1.204, 4.416, 10.214], [5.896, 5.494, 8.701], [3.801, 6.363, 0.139], [6.63, 10.185, 7.511], [7.624, 9.315, 2.834], [9.515, 9.982, 8.611], [5.543, 5.174, 5.817], [4.164, 0.437, 8.278], [6.235, 8.019, 4.616], [1.95, 6.769, 2.289], [9.556, 7.069, 9.659], [1.494, 10.166, 8.855], [0.122, 6.219, 4.962], [3.873, 2.497, 5.493], [1.222, 7.583, 10.567], [5.579, 5.592, 2.754], [4.152, 3.321, 8.72], [7.96, 6.971, 7.396], [1.614, 1.213, 3.437], [3.446, 3.632, 0.919], [10.151, 0.034, 1.163], [4.827, 7.893, 7.15], [6.046, 3.703, 0.425], [0.858, 0.333, 6.139], [6.541, 2.977, 7.159], [9.378, 1.692, 6.84], [7.413, 10.16, 0.183], [6.836, 0.744, 4.968], [2.794, 4.356, 3.549], [2.432, 9.896, 1.242], [0.403, 3.175, 5.079], [8.278, 2.377, 1.59], [4.05, 10.169, 5.047], [4.83, 8.413, 2.149], [3.836, 8.786, 9.949], [1.606, 2.467, 7.909], [8.227, 3.847, 4.285], [7.274, 1.726, 9.345], [2.517, 4.732, 6.254], [2.631, 7.75, 4.705], [4.846, 0.604, 0.345], [5.553, 2.459, 3.168], [7.89, 6.165, 1.115], [0.619, 9.277, 4.051], [9.267, 0.797, 3.847], [8.205, 4.453, 9.623]], "Sn": [[9.648, 9.731, 2.832], [8.654, 1.058, 0.123], [4.702, 7.218, 9.056], [0.176, 0.874, 8.136], [3.087, 10.637, 9.992], [2.977, 8.004, 1.059], [6.346, 3.486, 9.092], [7.705, 6.431, 9.441]], "Zn": [[6.301, 6.945, 6.268], [4.763, 9.803, 6.894], [7.668, 2.082, 3.454], [7.881, 4.189, 1.173], [6.115, 0.126, 9.337], [4.335, 8.405, 4.133], [10.627, 9.199, 5.997], [5.879, 9.762, 1.216], [8.175, 9.027, 7.603], [4.847, 5.08, 1.057], [4.221, 4.686, 7.236], [2.254, 2.735, 4.35], [2.18, 10.407, 4.599], [7.484, 1.243, 6.977], [3.527, 1.953, 7.291], [1.301, 0.843, 1.607], [4.983, 1.184, 4.576], [9.981, 4.637, 4.015], [10.057, 3.89, 9.286], [1.788, 6.092, 9.526], [4.935, 2.273, 1.322], [7.216, 4.044, 5.801], [0.237, 8.607, 9.143], [9.778, 6.473, 6.763]]}}, "run_times": ["r²SCAN response to a field in our DFT code, 4 runs (97 atoms): 25 to 33 s each on one H100."]}